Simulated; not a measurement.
{"formula": "PrAlO3", "space_group": "R-3c", "property": "the elastic constants, and the bulk, shear and Young's moduli", "method": {"name": "small strains, starting from the crystal as relaxed in MS2", "program": "VASP 6.6.1", "run_in": "MS2", "as_run": ["VASP strained the relaxed crystal, in MS2."], "in_general": "The cell is strained slightly along each independent direction, its atoms are relaxed, and the elastic constants are read from the stresses, in the ground state's own method and magnetic order. The moduli are Hill's means for a dense polycrystal at 0 K. They say how a perfect crystal gives at first, and nothing of when it yields or breaks. Our DFT code, VASP or ABINIT gives the forces and stresses, and our own scripts fit the constants to them. Outside our DFT code they also relax the atoms, and they correct VASP's stress for its cutoff.", "caveats": ["Our PAW files hold the 4f electrons of Pr in the core, as those of a trivalent ion, so its 4f moments and levels are left out unless a method treats that shell by name."]}, "notes": ["VASP strained the relaxed crystal, in MS2."], "structure": {"cell": {"a": 5.334, "c": 12.937}, "sites": [["Pr", "6a", 0, 0, 0.25], ["Al", "6b", 0, 0, 0], ["O", "18e", 0.4535, 0, 0.25]], "relaxed_in": "MS2", "starting_structure": "a calculated one from the Materials Project"}, "values": {"bulk_modulus_in_GPa": 206, "shear_modulus_in_GPa": 130, "Young's_modulus_in_GPa": 322}, "notes_on_the_results": {"notes": ["Elastic constants in GPa (atoms relaxed under strains of about 1%, x along a and y in the plane of a and b): C₁₁ = 386, C₁₂ = 133, C₁₃ = 96.6, C₃₃ = 426, C₄₄ = 128, C₁₄ = 32.6.", "A polycrystal, by Hill's mean: bulk modulus 206 GPa, shear modulus 130 GPa, Young's modulus 322 GPa, Poisson's ratio 0.24."]}, "run_times": {"this_calculation": ["The learned potential PET-OMat, finite-difference Hessian to precondition DFT's relaxation, 5 runs (10 atoms): 9 to 12 s each on 4 vCPUs (Intel Xeon), summing to 53 s.", "VASP, MS2 relaxation in a fixed cell for the elastic constants, 5 runs (10 atoms, 6×6×6 k-mesh): from 76 s (2 steps) to 6.6 min (7 steps) on 16 vCPUs, summing to 19 min.", "Together these used 5.1 vCPU-hours."]}}